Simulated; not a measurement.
{"material": "amorphous SiO₂/largely crystalline HfO₂ with an oxide layer of 50% P and 50% U", "family": "dipole layers between amorphous silica and largely crystalline hafnia", "design": {"dopant": "U", "codopant": "P", "share": 50}, "added_cations_1e14_per_cm2": {"P": 3.63, "U": 3.63}, "method": "Learned potentials made this structure. NEP89 quenched the two films, and PET-MAD relaxed them, and then, with every mass set to 25 u, melted the middle of the stack at 5000 K, held it at 3200 K for 4.5 ps, cooled it to 1400 K in 9 ps and then to 100 K, and relaxed it. r²SCAN at 500 eV (PAW, Γ point, dipole correction) then relaxed it for up to 12 steps, towards 0.12 eV/Å. Atoms tagged 0 stayed where the potentials put them, and those tagged 2 moved as one body. The undoped stacks' and crystalline oxides' values were calculated beforehand in the DFT code, with the same PAW files. A threshold shift is the vacuum step of a blank, which is the same stack with a layer of HfO₂, less this stack's. In trials with P alone, no chain of bonds joined the silica to the hafnia in 3 of 16 cells. The shift of such a cell is that of two separate faces with the oxide between them, and not of a bonded gate stack.", "check_against_measurements": "This method missed its check: for six elements, differences between mean shifts were 0.32 V off, where 0.25 was allowed and predicting no change gives 0.44. That supports a large change's direction, and not its size. The other quantities are unchecked. No measured shift was compared for P. No measured shift was compared for U.", "limits": "There is no silicon channel, gate metal or fixed charge, and the layer was put at the interface by hand. The potentials have no explicit long-range electrostatics. PET-MAD's energies favour large dipoles more than r²SCAN's do, so it probably exaggerates differences between layers. The slab's free faces can set its gap. The melt's height is fixed by an assumed volume for each oxide, which the added thickness mostly repeats.", "note": "This is one small glass. Its step scatters from glass to glass by 0.6 to 1.2 V, depending on the layer, so only the mean of many is a prediction. A state's shares are as the DFT code divides it among the atoms, and another division would give other shares.", "zero_of_the_shifts": "The blank only adds HfO₂ to HfO₂, which should shift nothing, yet its vacuum step lies 0.26 ± 0.05 V from that of the stack with no layer, for an unknown cause. So the zero of these shifts is unsure by about that much, and those from the blank were mostly more negative than the measured ones.", "threshold_shift_of_all_cells_V": {"mean": -0.467, "standard_error": 0.073, "cells": 119, "mean_from_the_stack_with_no_layer": -0.19}, "r2SCAN": {"vacuum_step_hafnia_less_silica_eV": -2.241, "slab_gap_eV": 1.735, "highest_filled_state_shares": {"O": 0.92, "Si": 0.0, "Hf": 0.0, "P": 0.04, "U": 0.03}, "lowest_empty_state_shares": {"O": 0.11, "Si": 0.0, "Hf": 0.01, "P": 0.0, "U": 0.88}, "threshold_shift_V": 0.819, "largest_force_left_eV_per_angstrom": 0.109, "dopants": {"P": {"effective_coordination_number": 3.9, "oxygen_bond_angstrom": 1.535, "share_of_its_oxygens_on_Si": 0.13, "share_of_its_oxygens_on_Hf": 0.53}, "U": {"effective_coordination_number": 4.11, "oxygen_bond_angstrom": 1.97, "share_of_its_oxygens_on_Si": 0.17, "share_of_its_oxygens_on_Hf": 0.5}}, "Si_O_Si_bridges": 44, "oxygens_on_one_Si": 8, "O_O_bonds": 0}, "structure_from_the_learned_potentials": {"cell_angstrom": [10.5, 10.5, 30.0], "elements": "O O Si O O O O O O Si Si O Si Si Si O O O Si O O O Si O O O Si Si O O Si O O O Si O Si O O Si O O O O O Si O Si O Si Si O O Si Si Si O O O O O Si O O O O Si Si O O O O Hf Hf O Hf O O Hf O Hf O O Hf Hf O Hf O Hf O O O O O O Hf O O O O O Hf O Hf O O Hf Hf O O Hf O O O O O O O O O Hf O O O O Hf O O Hf Hf Hf O O Hf O Hf Hf O O O O O Hf O O O O O O O P P O O O O O O O P O O O P U U O U O O O U O O", "tags": "100001000111110101000100000111101001000111011101100111001001000100101010111212121111222121222211111122111121212122212122121122121111222222221122111111111111111111111111111111", "positions_angstrom": [[5.316, 4.698, 9.946], [2.27, 1.735, 8.211], [4.449, 5.534, 6.013], [8.019, 7.15, 5.021], [8.524, 3.012, 6.245], [9.581, 5.674, 9.91], [5.318, 6.712, 5.272], [0.569, 9.319, 8.461], [6.514, 10.289, 7.511], [3.045, 0.838, 9.357], [1.85, 9.244, 13.728], [5.899, 8.763, 9.601], [2.448, 4.239, 13.83], [2.727, 1.495, 12.329], [6.81, 8.898, 8.328], [8.892, 3.208, 11.046], [5.598, 1.404, 5.648], [8.339, 9.036, 8.932], [6.651, 0.181, 5.913], [6.735, 7.722, 7.219], [9.37, 0.597, 7.664], [4.359, 1.719, 12.29], [8.494, 4.187, 7.358], [1.124, 5.967, 8.136], [9.398, 8.479, 6.712], [2.342, 7.92, 6.99], [1.857, 1.486, 6.623], [9.759, 4.012, 9.959], [4.605, 1.039, 9.781], [6.169, 1.312, 17.459], [7.993, 2.221, 11.997], [7.057, 4.287, 8.058], [6.008, 4.796, 12.382], [2.818, 5.676, 5.919], [5.484, 4.293, 8.403], [1.74, 5.392, 12.94], [4.62, 2.615, 6.146], [8.17, 0.663, 5.476], [8.886, 5.684, 6.942], [6.328, 8.634, 11.166], [2.394, 0.146, 13.117], [6.009, 7.093, 11.416], [1.88, 10.378, 6.391], [6.437, 9.182, 16.615], [0.897, 4.179, 10.161], [0.73, 5.779, 9.705], [4.791, 5.529, 7.609], [2.336, 6.611, 12.054], [5.482, 9.895, 11.808], [1.972, 9.331, 7.625], [1.638, 6.504, 6.67], [7.374, 2.761, 13.368], [4.0, 4.416, 14.08], [5.27, 5.655, 11.281], [9.27, 1.555, 6.341], [6.573, 7.714, 5.599], [1.419, 6.828, 10.711], [0.367, 1.914, 6.064], [4.869, 4.063, 5.414], [8.959, 0.933, 12.386], [4.868, 2.918, 7.747], [9.285, 6.987, 6.059], [3.149, 9.836, 8.617], [6.6, 5.537, 17.682], [9.59, 3.572, 8.386], [6.321, 9.27, 5.126], [5.327, 0.936, 11.234], [9.541, 9.507, 7.968], [2.266, 1.196, 10.766], [3.066, 2.214, 5.826], [3.729, 6.049, 11.491], [0.346, 6.641, 5.668], [4.583, 4.228, 20.868], [8.558, 4.316, 20.862], [9.982, 0.18, 21.276], [3.078, 0.529, 23.442], [6.609, 0.189, 21.293], [8.328, 9.621, 22.963], [4.843, 9.263, 20.87], [6.577, 7.216, 24.977], [9.897, 1.503, 19.513], [8.643, 0.086, 15.288], [10.042, 8.205, 20.483], [6.581, 1.268, 19.473], [10.078, 5.777, 23.453], [3.074, 4.403, 24.927], [8.331, 3.112, 24.55], [4.875, 7.933, 19.119], [4.829, 8.364, 24.547], [6.565, 8.065, 21.043], [1.329, 6.893, 23.161], [4.827, 1.648, 23.156], [4.828, 6.895, 23.159], [3.076, 9.653, 24.91], [8.588, 5.71, 19.441], [8.288, 9.222, 20.795], [7.064, 5.3, 15.257], [0.249, 9.264, 13.627], [1.721, 4.485, 15.393], [1.444, 8.204, 18.911], [10.076, 7.215, 24.976], [3.078, 5.776, 23.453], [3.122, 0.24, 21.292], [1.28, 4.409, 20.862], [4.852, 0.083, 19.4], [10.264, 3.05, 20.833], [6.577, 5.779, 23.45], [3.204, 1.297, 19.456], [10.082, 1.962, 24.97], [1.264, 0.565, 19.509], [8.328, 8.367, 24.548], [9.516, 1.368, 17.527], [8.333, 4.371, 22.97], [1.332, 1.647, 23.151], [1.324, 9.618, 22.963], [8.039, 2.653, 19.805], [6.58, 9.659, 24.919], [4.603, 5.497, 19.331], [4.834, 9.62, 22.964], [10.083, 4.405, 24.928], [1.225, 9.431, 20.741], [3.078, 1.959, 24.977], [6.56, 5.205, 21.117], [3.869, 2.266, 17.728], [4.824, 4.369, 22.971], [4.828, 3.112, 24.552], [10.111, 5.505, 21.454], [6.579, 4.406, 24.921], [5.986, 4.0, 14.149], [6.546, 6.58, 19.44], [9.983, 6.999, 18.599], [3.021, 5.514, 21.376], [8.327, 6.896, 23.159], [10.08, 0.528, 23.444], [6.578, 1.965, 24.973], [1.328, 8.362, 24.548], [6.578, 0.53, 23.445], [3.081, 7.213, 24.979], [10.078, 9.657, 24.918], [8.33, 1.647, 23.157], [0.657, 3.044, 18.352], [8.287, 0.05, 19.264], [1.331, 3.111, 24.549], [1.328, 4.367, 22.968], [7.951, 8.048, 18.893], [6.778, 1.624, 11.08], [2.481, 9.394, 15.293], [2.911, 10.086, 17.722], [4.184, 0.637, 15.874], [8.608, 4.161, 16.883], [2.712, 0.052, 16.31], [4.912, 1.784, 16.711], [0.374, 5.685, 17.078], [8.168, 8.291, 14.548], [5.35, 2.794, 15.701], [2.113, 2.785, 13.131], [5.233, 2.533, 20.177], [9.959, 8.783, 17.343], [10.041, 2.677, 14.861], [7.742, 5.392, 16.642], [2.484, 8.023, 12.843], [2.791, 6.211, 17.058], [7.838, 8.883, 11.709], [1.542, 5.97, 16.113], [8.673, 9.726, 13.451], [0.047, 2.856, 16.55], [2.791, 3.083, 20.437], [3.021, 6.965, 19.089], [1.329, 7.016, 15.119], [8.575, 6.698, 16.788], [1.687, 1.158, 16.149], [8.194, 9.159, 16.84], [1.234, 5.813, 19.416], [3.013, 8.228, 20.881]]}, "structure_after_r2SCAN": {"cell_angstrom": [10.5, 10.5, 30.0], "elements": "O O Si O O O O O O Si Si O Si Si Si O O O Si O O O Si O O O Si Si O O Si O O O Si O Si O O Si O O O O O Si O Si O Si Si O O Si Si Si O O O O O Si O O O O Si Si O O O O Hf Hf O Hf O O Hf O Hf O O Hf Hf O Hf O Hf O O O O O O Hf O O O O O Hf O Hf O O Hf Hf O O Hf O O O O O O O O O Hf O O O O Hf O O Hf Hf Hf O O Hf O Hf Hf O O O O O Hf O O O O O O O P P O O O O O O O P O O O P U U O U O O O U O O", "tags": "100001000111110101000100000111101001000111011101100111001001000100101010111212121111222121222211111122111121212122212122121122121111222222221122111111111111111111111111111111", "positions_angstrom": [[5.33, 4.602, 9.955], [2.27, 1.735, 8.211], [4.449, 5.534, 6.013], [8.019, 7.15, 5.021], [8.524, 3.012, 6.245], [9.588, 5.535, 9.995], [5.318, 6.712, 5.272], [0.569, 9.319, 8.461], [6.514, 10.289, 7.511], [3.061, 0.822, 9.307], [1.944, 8.981, 13.534], [5.877, 8.642, 9.565], [2.319, 3.865, 13.744], [2.779, 1.263, 12.254], [6.81, 8.898, 8.328], [8.996, 2.938, 11.023], [5.598, 1.404, 5.648], [8.335, 9.049, 8.944], [6.651, 0.181, 5.913], [6.735, 7.722, 7.219], [9.37, 0.597, 7.664], [4.403, 1.653, 12.242], [8.494, 4.187, 7.358], [1.124, 5.967, 8.136], [9.398, 8.479, 6.712], [2.342, 7.92, 6.99], [1.857, 1.486, 6.623], [9.792, 3.875, 9.973], [4.613, 1.066, 9.712], [6.09, 0.628, 17.268], [8.055, 1.906, 11.896], [7.057, 4.287, 8.058], [5.993, 4.689, 12.407], [2.818, 5.676, 5.919], [5.484, 4.293, 8.403], [1.575, 5.087, 12.969], [4.62, 2.615, 6.146], [8.17, 0.663, 5.476], [8.886, 5.684, 6.942], [6.115, 8.496, 11.156], [2.607, -0.166, 12.966], [5.571, 7.032, 11.45], [1.88, 10.378, 6.391], [6.468, 8.36, 16.457], [0.936, 4.061, 10.098], [0.722, 5.666, 9.685], [4.791, 5.529, 7.609], [2.26, 6.261, 12.077], [5.332, 9.818, 11.718], [1.972, 9.331, 7.625], [1.638, 6.504, 6.67], [7.321, 2.426, 13.217], [3.874, 4.02, 13.991], [5.154, 5.473, 11.318], [9.27, 1.555, 6.341], [6.573, 7.714, 5.599], [1.39, 6.668, 10.756], [0.367, 1.914, 6.064], [4.869, 4.063, 5.414], [8.939, 0.581, 12.344], [4.868, 2.918, 7.747], [9.285, 6.987, 6.059], [3.149, 9.836, 8.617], [6.404, 4.832, 17.476], [9.59, 3.572, 8.386], [6.321, 9.27, 5.126], [5.341, 0.851, 11.137], [9.541, 9.507, 7.968], [2.275, 1.04, 10.721], [3.066, 2.214, 5.826], [3.565, 5.529, 11.518], [0.346, 6.641, 5.668], [4.412, 3.127, 20.713], [8.354, 3.258, 20.706], [9.796, -0.896, 21.1], [2.901, -0.623, 23.262], [6.475, -0.893, 21.078], [8.151, 8.469, 22.783], [4.737, 8.252, 20.68], [6.4, 6.064, 24.796], [9.773, 0.53, 19.392], [8.391, -0.489, 15.203], [9.945, 7.195, 20.302], [6.447, 0.256, 19.248], [9.901, 4.625, 23.273], [2.897, 3.25, 24.746], [8.154, 1.96, 24.369], [4.702, 6.913, 19.032], [4.652, 7.212, 24.367], [6.437, 7.012, 20.925], [1.152, 5.741, 22.98], [4.65, 0.495, 22.976], [4.651, 5.743, 22.978], [2.899, 8.501, 24.73], [8.388, 4.708, 19.295], [8.15, 8.21, 20.596], [6.983, 4.724, 15.078], [0.353, 9.028, 13.344], [1.595, 3.881, 15.276], [1.511, 7.325, 18.811], [9.899, 6.063, 24.796], [2.901, 4.624, 23.273], [3.012, -0.84, 21.073], [1.044, 3.278, 20.613], [4.749, -0.958, 19.139], [10.023, 1.927, 20.87], [6.4, 4.627, 23.27], [3.132, 0.316, 19.258], [9.905, 0.81, 24.789], [1.129, -0.348, 19.451], [8.151, 7.214, 24.368], [9.547, 0.572, 17.357], [8.156, 3.219, 22.79], [1.155, 0.494, 22.971], [1.146, 8.466, 22.782], [7.882, 1.652, 19.59], [6.403, 8.506, 24.739], [4.516, 4.465, 19.248], [4.656, 8.467, 22.784], [9.906, 3.253, 24.747], [1.128, 8.456, 20.581], [2.901, 0.807, 24.796], [6.402, 4.126, 20.998], [3.88, 1.672, 17.718], [4.646, 3.217, 22.79], [4.65, 1.96, 24.371], [9.928, 4.413, 21.263], [6.401, 3.253, 24.741], [5.833, 3.531, 13.961], [6.396, 5.583, 19.358], [9.785, 6.044, 18.542], [2.814, 4.416, 21.169], [8.15, 5.744, 22.978], [9.903, -0.625, 23.263], [6.401, 0.813, 24.792], [1.151, 7.21, 24.367], [6.401, -0.622, 23.264], [2.903, 6.061, 24.799], [9.9, 8.504, 24.738], [8.152, 0.494, 22.976], [0.374, 2.36, 18.506], [8.17, -0.917, 19.022], [1.154, 1.959, 24.369], [1.151, 3.215, 22.788], [7.825, 7.094, 18.804], [6.843, 1.389, 10.927], [2.354, 9.066, 15.139], [2.68, 9.756, 17.5], [4.087, 0.249, 15.689], [8.382, 3.425, 16.76], [2.604, -0.244, 16.084], [4.878, 1.306, 16.616], [0.231, 4.84, 16.994], [8.534, 7.74, 14.423], [5.334, 2.381, 15.682], [1.992, 2.438, 13.03], [5.099, 1.406, 20.132], [9.917, 7.94, 17.333], [9.896, 2.143, 14.867], [7.57, 4.691, 16.485], [2.562, 7.641, 12.879], [2.695, 5.216, 17.13], [7.603, 8.607, 11.797], [1.469, 5.238, 16.141], [8.766, 9.319, 13.391], [-0.147, 2.28, 16.571], [2.646, 2.048, 20.262], [2.882, 5.892, 19.15], [1.363, 6.467, 15.366], [8.48, 5.935, 16.681], [1.626, 0.889, 15.895], [8.213, 8.347, 16.724], [1.027, 4.906, 19.354], [2.908, 7.149, 20.862]]}, "run_times": ["melt and quench of 2 cells with the learned potential PET-MAD, 64 runs (174 atoms): 2,369 to 5,615 s each on 4 vCPUs (AMD EPYC, Intel Xeon).", "r²SCAN relaxation, 128 runs (174 atoms): 483 to 8,116 s each on 16 vCPUs (AMD EPYC, Intel Xeon).", "HSE06 single point, 4 runs (174 atoms): 619 to 844 s each on 16 vCPUs (AMD EPYC)."]}